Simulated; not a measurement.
{"formula": "Zn2P2O7", "space_group": "C2/m", "property": "point defect", "of": {"defect": "Cu on Zn's site"}, "method": {"name": "HSE06 supercell at one k-point, with the atoms held where r²SCAN left them after a search in PBEsol, and corrected for its size", "program": "VASP 6.6.1, with our DFT code for the band gap and the permittivities, and pydefect 0.10.1 for the correction", "known_error": "Only two deep acceptors' levels were checked, which were 0.06 and 0.13 eV deeper than measured."}, "notes": ["Charges from +1 to −3 were calculated, in a supercell of 88 atoms whose images lie 9.7 Å apart. There, at one k-point, VASP relaxed 14 defect structures with PBEsol, and then, with r²SCAN, the best at each charge that the defect held. A relaxation stops, often at its first step in the second functional, once it is predicted to gain under 4 meV more in the first or 8 meV in the second, and that gain is counted. One that runs out of steps may have up to 50 meV left. The size correction (after Kumagai and Oba) uses a static permittivity of 8 to 27 by axis.", "Where Cu has a partly filled d or f shell, its levels are less sure, since its structures and spins are r²SCAN's, and a hybrid too can misplace such a shell.", "Only the nearest neighbours are listed, so longer bonds may be left out.", "The remaining notes are on the crystal's structure and ground state.", "A real form can lie above another if it is made at high pressure or temperature. DFT can also misrank two forms, as r²SCAN puts rutile above anatase, and hcp Co above bcc.", "The gap in r²SCAN is typically 20 to 30% too narrow, by our tests."], "caution": "Some of these results are doubtful; see the notes after them.", "structure": {"cell": {"a": 6.563, "b": 8.263, "c": 4.513, "beta": 104.86}, "sites": [["Zn", "4g", 0, 0.3094, 0], ["P", "4i", 0.2157, 0, 0.4071], ["O", "2c", 0, 0, 0.5], ["O", "4i", 0.382, 0, 0.7136], ["O", "8j", 0.2224, 0.153, 0.222]], "relaxed_in": "r²SCAN", "starting_structure": "a calculated one from the Materials Project"}, "values": {"host_band_gap_eV": 5.93, "stable_charges": [0, -1], "transition_levels": [{"charges": "0/-1", "above_valence_band_eV": 3.89, "below_conduction_band_eV": 2.04}]}, "ground_state": {"method": "r²SCAN", "program": "our DFT code", "energy_above_hull_meV_per_atom": 10, "magnetic_order": "none"}, "notes_on_the_results": {"notes": ["VASP then ran HSE06 on three of the defect's structures and on the perfect cell, with the atoms held. Those are the states that were stable in r²SCAN or might become so, and the hybrid hasn't tested any other charge. The valence-band top is the perfect cell's highest level, moved by r²SCAN's step from its k-point to the true top, and the gap of 5.9 eV is HSE06's by our DFT code.", "As the Fermi level rises through the gap, the defect's charge goes from 0 to −1. (0/−1) lies 3.89 eV above the valence-band top and 2.04 eV below the conduction-band bottom. No positive state was found to be stable in the gap (though the crossing (+1/0) lies only 0.15 eV inside the valence band).", "Counting from the valence-band top, the study from r²SCAN's energies, in the same gap, has (+1/0) at 0.74 eV; (0/−1) at 3.81 eV.", "At a charge of −1, it has 4 O at 2.05 to 2.18 Å, where Zn had 6 O at 2.01 to 2.31 Å. At a charge of 0, with one unpaired electron and 81% of the atoms' spin on one Cu, it has 4 O at 1.94 to 1.99 Å, where Zn had 6 O at 2.01 to 2.31 Å.", "HSE06 often makes so wide a gap too narrow, by a few tenths of an eV or, in the widest, by over 2 eV, so levels may lie further from one edge or both than is given, and one just inside the true gap may be missed.", "The remaining notes are on the crystal's structure and ground state.", "The crystal lies 10 meV per atom above another structure of this formula, one from the Materials Project in space group Pbcm."]}, "run_times": {"this_property": ["Our DFT code, r²SCAN single point (11 atoms, 80 k-points): 6 s on 4 vCPUs (Intel Xeon).", "Our DFT code, HSE06 single point with band energies (11 atoms, 48 k-points, bands at 1 k-point): 12 s on 16 vCPUs (Intel Xeon).", "Our DFT code, r²SCAN single point with band energies (11 atoms, 192 k-points, bands at 4 k-points): 8 s on 4 vCPUs (Intel Xeon).", "Our DFT code, r²SCAN DFPT Γ-point phonons, permittivity and Born charges with their ground state (11 atoms, 80 k-points): 1.7 min on 16 vCPUs (Intel Xeon).", "pydefect, finite-size charge corrections, 15 runs: 2 to 4 s each on 4 vCPUs (Intel Xeon), summing to 36 s.", "Its runs, timed or not, include those on the perfect crystal, and the semilocal search for the defect's structures."]}}